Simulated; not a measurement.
{"formula": "Ca2NiPd3Ga4", "space_group": "P-4m2", "property": "magnetic ground state among collinear orders", "method": {"name": "r²SCAN", "program": "dft", "known_error": "On metals of V to Ni other than oxides and halides in our tests, it told rightly whether a magnet has a net moment or is an antiferromagnet in 82 of 96, made strong magnets' net moments 14% too large on average, and gave moments to 13 of 22 that have no magnetic order. Its competing phases and elements may have used any of our builds. Put on one zero, their energies agreed within 0.13 meV per atom in nine of ten, but about one magnetic run in fifty ended in another state."}, "notes": ["The moments are spins alone, and a site's is that within a sphere whose radius is about 0.4 of its atom's shortest bond.", "A label such as Pd1 counts that element's sites, in the structure's order.", "The polarisation is averaged over about 0.1 eV.", "Moments that are too large can reverse the polarisation's sign, as they do in iron.", "In our tests r²SCAN made most magnetic metals' net moments too large, a few by over half. A weak moment can be several times too large, and even a large one may not be real."], "caution": "Some of these results are doubtful; see the notes after them.", "values": {"magnetic_order": "ferromagnetic", "kind_of_order_is_decided_in_this_method": false, "net_moment_μB_per_formula_unit": 0.21, "magnetisation_T": 0.014, "site_moments_μB": {"Ni": 0.18, "Pd1": 0.04}, "spin_polarisation_at_fermi_level_percent": 1, "list_of_orders": [{"order": "parallel spins", "energy_meV_per_magnetic_atom": 0}, {"order": "spins opposed in none of the Ni–Ni pairs at 4.14 Å and all at 10.62 Å", "energy_meV_per_magnetic_atom": 0.2}, {"order": "spins opposed in all of the Ni–Ni pairs at 4.14 Å and none at 10.62 Å", "energy_meV_per_magnetic_atom": 3.0}, {"order": "no moments", "energy_meV_per_magnetic_atom": 5.4}]}, "structure": {"cell": {"a": 4.141, "c": 10.623}, "sites": [["Ca", "2g", 0, 0.5, 0.2456], ["Ni", "1a", 0, 0, 0], ["Pd", "1b", 0.5, 0.5, 0], ["Pd", "2g", 0, 0.5, 0.6401], ["Ga", "1c", 0.5, 0.5, 0.5], ["Ga", "1d", 0, 0, 0.5], ["Ga", "2g", 0, 0.5, 0.8767]], "relaxed_in": "r²SCAN", "starting_structure": "a calculated one from the Alexandria database"}, "ground_state": {"method": "r²SCAN", "program": "dft", "energy_above_hull_meV_per_atom": 44}, "notes_on_the_results": {"notes": ["By their coarse meshes of k-points, the list's energies can be several meV off.", "The magnetic order is undecided, since the lowest states are too close to rank with confidence. The values are for one of them. DFT often gives a metal weak moments that the real one lacks, so this one's may not be real.", "This is the lowest state found from seven collinear starts. The list's distances and energies, per Ni, are from rougher runs with fewer k-points, on the structure relaxed from parallel spins. With the full k-points, and relaxed only where that promised a gain, the best other state lies 0.4 meV per Ni higher."]}}